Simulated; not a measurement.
{"title": "Ni dissolved in TiN", "series": ["Guests in TiN, between the sites", "Guests in TiN, on the N site", "Guests in TiN, on the Ti site", "Ni in conducting nitrides, between the sites", "Ni in conducting nitrides, on a metal's site", "Ni in conducting nitrides, on a non-metal's site"], "method": "Plane-wave PAW DFT in our DFT code, in a neutral periodic cell of the ideal crystal, of fixed size, at 0 K, with no zero-point energy or spin–orbit coupling. The learned potential PET-OMat-S 1.0 proposed starting structures, and gives none of the values. r²SCAN relaxed them with quicker settings: a 2×2×2 k-mesh, a smearing of 0.2 eV, coarser grids, larger cores for a host's late metals, and plane waves that fade out around 390 eV. r²SCAN's energies are single points at those structures, on a 6×6×6 mesh (interpolated from a coarser one) with that cutoff at 510 eV and a search for lower electronic and magnetic states, and are extrapolated from a smearing of 0.1 eV to none. PBEsol, RPBE and optB86b-vdW gave single points on the coarse mesh, with spin only where r²SCAN has moments and with those structures stretched to each one's own lattice, and take r²SCAN's correction for the mesh.", "definitions": "A solution energy is that of putting one guest atom in the crystal, and is positive where that costs energy. The guest comes from face-centred cubic Ni, whose atoms' moments, in μB, are 0.7 in r²SCAN, 0.6 in PBEsol, 0.7 in RPBE and 0.6 in optB86b-vdW. A removed host atom goes to a reservoir at either of two limits. Each is where the host meets that pure element (hexagonal close-packed Ti; N₂ gas) or, if that comes first, where the other element's vacancies cost nothing. Each method has its own limits, which are named as in r²SCAN. These are outer bounds, which ignore antisites, the host's other compounds and any that the guest would form. A relaxation volume is by how much the defect would swell a free crystal, from the cell's pressure. The strain energy is roughly what that swelling would take off the solution energy, and hasn't been taken off. A route's highest saddle includes the making of any vacancy, and so is its activation energy in equilibrium, along its easiest direction. Routes and sites that aren't listed aren't compared, and may be lower.", "known_errors": "These solution energies haven't been checked against measurements. Interstitials' barriers in compounds haven't been checked against measurements. In compounds, activation energies were on average 51% off the measured ones, and 9 of 10 were too high. That misses our mark for the values. In tests, a final mesh 1.6 times as dense moved 9 solution energies by 0.03 eV on average (0.9% of their size, and 0.06 eV at most). Cells of twice the size moved 15 solution energies by 0.05 eV on average (1.4% of their size, and 0.19 eV at most). VASP in our DFT code's place moved 9 solution energies by 0.01 eV on average (0.3% of their size, and 0.03 eV at most).", "host": {"name": "TiN", "structure": "rock salt", "space_group": "Fm-3m (225)", "r²SCAN lattice constants, Å": [4.232, 4.232, 4.232], "r²SCAN bulk modulus, GPa": 296, "supercell": "128 sites, at least 11.97 Å from their images", "formation energy, eV per atom": {"r²SCAN": -1.95, "PBEsol": -1.93, "RPBE": -1.52, "optB86b-vdW": -1.94}, "r²SCAN mean Bader charges, e": {"Ti": 1.83, "N": -1.83}, "r²SCAN chemical potentials, in eV from the pure elements'": {"Ti-rich (where N vacancies cost nothing)": {"Ti": -0.89, "N": -3.01}, "N-rich (where Ti vacancies cost nothing)": {"Ti": -3.11, "N": -0.8}}}, "sites": {"on the Ti site": {"solution energy, eV": {"against pure Ti": {"r²SCAN": 4.22, "PBEsol": 4.89, "RPBE": 4.41, "optB86b-vdW": 4.78}, "Ti-rich (where N vacancies cost nothing)": {"r²SCAN": 3.33, "PBEsol": 3.8, "RPBE": 3.42, "optB86b-vdW": 3.83}, "N-rich (where Ti vacancies cost nothing)": {"r²SCAN": 1.12}}, "in r²SCAN": {"guest's nearest atoms' distances, Å": {"N": [2.13, 2.13, 2.13, 2.13, 2.13, 2.13]}, "guest's Bader charge, e": 1.07, "guest's Bader volume, Å³": 8.3, "guest's moment, μB": 1.45, "relaxation volume, Å³": -0.6, "those distances in the perfect crystal, Å": {"N": [2.12, 2.12, 2.12, 2.12, 2.12, 2.12]}, "guest's distance from the site, Å": 0.0, "largest move of a host atom, Å": 0.04, "strain energy of the fixed cell, eV": 0.0}}, "on the N site": {"solution energy, eV": {"against pure N": {"r²SCAN": 5.61, "PBEsol": 5.38, "RPBE": 4.65, "optB86b-vdW": 5.32}, "Ti-rich (where N vacancies cost nothing)": {"r²SCAN": 2.6, "PBEsol": 2.61, "RPBE": 2.6, "optB86b-vdW": 2.39}, "N-rich (where Ti vacancies cost nothing)": {"r²SCAN": 4.82, "PBEsol": 5.14, "RPBE": 4.37, "optB86b-vdW": 4.91}}, "agreement": "r²SCAN, PBEsol, RPBE and optB86b-vdW put its value against pure N from 4.65 to 5.61 eV, a spread of 17% of r²SCAN's value.", "in r²SCAN": {"guest's nearest atoms' distances, Å": {"Ti": [2.25, 2.25, 2.25, 2.25, 2.25, 2.25]}, "guest's Bader charge, e": -1.28, "guest's Bader volume, Å³": 14.4, "guest's moment, μB": 0.0, "relaxation volume, Å³": 8.4, "those distances in the perfect crystal, Å": {"Ti": [2.12, 2.12, 2.12, 2.12, 2.12, 2.12]}, "guest's distance from the site, Å": 0.0, "largest move of a host atom, Å": 0.14, "strain energy of the fixed cell, eV": 0.05, "atoms around the guest (x y z from it, Å)": "Ti 0.00 2.25 0.00; Ti -2.25 0.00 0.00; Ti 0.00 0.00 2.25; Ti 0.00 0.00 -2.25; Ti 2.25 0.00 0.00; Ti 0.00 -2.25 0.00; N 2.13 2.13 0.00; N -2.13 0.00 -2.13; N 2.13 0.00 2.13; N 0.00 2.13 2.13; N 0.00 -2.13 -2.13; N -2.13 -2.13 0.00; N -2.13 2.13 0.00; N 0.00 2.13 -2.13; N 2.13 0.00 -2.13; N -2.13 0.00 2.13; N 2.13 -2.13 0.00; N 0.00 -2.13 2.13"}}, "added, as an interstitial": {"solution energy, eV": {"r²SCAN": 6.12, "PBEsol": 6.07, "RPBE": 5.89, "optB86b-vdW": 6.04}, "agreement": "r²SCAN, PBEsol, RPBE and optB86b-vdW put it from 5.89 to 6.12 eV, a spread of 4% of r²SCAN's value.", "in r²SCAN": {"form": "The guest lies off the sites, 1.83 Å from the nearest.", "guest's nearest atoms' distances, Å": {"N": [1.92, 1.92, 1.92, 1.92], "Ti": [2.16, 2.16, 2.16, 2.16]}, "guest's Bader charge, e": 0.33, "guest's Bader volume, Å³": 7.8, "guest's moment, μB": 0.0, "relaxation volume, Å³": 15.6, "atoms around the guest (x y z from it, Å)": "N -1.11 1.11 1.11; N 1.11 1.11 -1.11; N 1.11 -1.11 1.11; N -1.11 -1.11 -1.11; Ti 1.25 1.24 1.25; Ti -1.25 1.24 -1.25; Ti 1.24 -1.25 -1.25; Ti -1.25 -1.25 1.24", "strain energy of the fixed cell, eV": 0.19}}}, "compared": {"Ti-rich (where N vacancies cost nothing)": {"lowest of these sites": {"r²SCAN": "N site", "PBEsol": "N site", "RPBE": "N site", "optB86b-vdW": "N site"}, "each route's highest saddle over the guest on its lowest site, or in a pair with a vacancy where that lies lower, eV": {"as an interstitial": {"r²SCAN": 4.76, "PBEsol": 4.78, "RPBE": 4.42, "optB86b-vdW": 4.86}, "by Ti vacancies": {"r²SCAN": 5.86, "PBEsol": 6.21, "RPBE": 4.73, "optB86b-vdW": 6.37}, "by N vacancies": {"r²SCAN": 2.82, "PBEsol": 2.72, "RPBE": 2.45, "optB86b-vdW": 2.78}}, "such a pair's depth under the lowest site, with its vacancy paid for and with no clusters, eV": {"on N sites": {"r²SCAN": 0.03, "PBEsol": 0.04, "RPBE": 0.03, "optB86b-vdW": 0.03}}, "lowest of these routes": {"r²SCAN": "by N vacancies", "PBEsol": "by N vacancies", "RPBE": "by N vacancies", "optB86b-vdW": "by N vacancies"}}, "N-rich (where Ti vacancies cost nothing)": {"lowest of these sites": {"r²SCAN": "Ti site", "PBEsol": "Ti site", "RPBE": "Ti site", "optB86b-vdW": "Ti site"}, "each route's highest saddle over the guest on its lowest site, eV": {"as an interstitial": {"r²SCAN": 6.22, "PBEsol": 6.08, "RPBE": 5.33, "optB86b-vdW": 5.9}, "by Ti vacancies": {"r²SCAN": 2.89, "PBEsol": 2.43, "optB86b-vdW": 2.38}, "by N vacancies": {"r²SCAN": 8.7, "PBEsol": 9.1, "RPBE": 6.9, "optB86b-vdW": 8.85}}, "lowest of these routes": {"r²SCAN": "by Ti vacancies", "PBEsol": "by Ti vacancies", "RPBE": "by Ti vacancies", "optB86b-vdW": "by Ti vacancies"}}}, "run_times": ["r²SCAN relaxation of the perfect supercell, in our DFT code (128 atoms): 56 s on 16 vCPUs (AMD EPYC).", "r²SCAN single points at the full cutoff, on the fine mesh with a search for lower electronic states, and on the coarse mesh, in our DFT code, 5 runs (128 to 129 atoms): 344 to 597 s each on 32 vCPUs (AMD EPYC).", "single points in PBEsol, RPBE, optB86b-vdW, in our DFT code, 4 runs (128 to 129 atoms): 128 to 1,247 s each on 8 vCPUs (AMD EPYC).", "relaxations of a reference crystal or molecule in each functional, in our DFT code, 8 runs (1 to 2 atoms): 6 to 18 s each on 8 vCPUs (AMD EPYC).", "a search for single sites' forms with the learned potential PET-OMat-S 1.0, which only proposes structures, 2 runs (128 atoms): 90 to 191 s each on 4 vCPUs (AMD EPYC).", "r²SCAN relaxations of one site, in our DFT code, 2 runs (128 atoms): 207 to 550 s each on 8 vCPUs (AMD EPYC).", "a search for forms and paths with the learned potential PET-OMat-S 1.0, which only proposes structures (129 atoms): 355 s on 8 vCPUs (AMD EPYC).", "a stretch of the search for the lowest path, which is many r²SCAN relaxations and elastic bands, in our DFT code (129 atoms): 972 s on 16 vCPUs (AMD EPYC).", "single points in HSE06, in our DFT code (129 atoms): 52 s on one H200."]}